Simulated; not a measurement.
{"formula": "TaV4Al3", "space_group": "Pmmm", "property": "magnetic ground state among collinear orders", "method": {"name": "r²SCAN", "program": "dft", "known_error": "On metals of V to Ni other than oxides and halides in our tests, it told rightly whether a magnet has a net moment or is an antiferromagnet in 82 of 96, made strong magnets' net moments 14% too large on average, and gave moments to 13 of 22 that have no magnetic order. Its competing phases and elements may have used any of our builds. Put on one zero, their energies agreed within 0.13 meV per atom in nine of ten, but about one magnetic run in fifty ended in another state."}, "notes": ["The moments are spins alone, and a site's is that within a sphere whose radius is about 0.4 of its atom's shortest bond.", "A label such as V1 counts that element's sites, in the structure's order.", "The values with spin–orbit coupling rest on a further run, with no atom moved and the spins started along c. All the others leave it out.", "Plain r²SCAN's moments in the antiferromagnetic metals that we tested were about right where the measured ones are large, but 1 to 2 μB too high where those are about 2 μB or less. Plain r²SCAN also gives moments, small or large, to many metals that have no magnetic order."], "caution": "Some of these results are doubtful; see the notes after them.", "structure": {"cell": {"a": 3.514, "b": 4.065, "c": 8.364}, "sites": [["Ta", "1a", 0, 0, 0], ["V", "2r", 0, 0.5, 0.2586], ["V", "2s", 0.5, 0, 0.2545], ["Al", "1c", 0, 0, 0.5], ["Al", "1f", 0.5, 0.5, 0], ["Al", "1h", 0.5, 0.5, 0.5]], "relaxed_in": "r²SCAN", "starting_structure": "a calculated one from the Alexandria database"}, "values": {"magnetic_order": "antiferromagnetic", "kind_of_order_is_decided_in_this_method": true, "net_moment_μB_per_formula_unit": 0.0, "site_moments_μB": {"Ta": [0.07, -0.07], "V1": [1.44, -1.44], "V2": [1.25, -1.25]}, "with_spin_orbit": {"sizes_of_spin_moments_μB": {"V": {"from": 1.23, "to": 1.44}}}, "without_it_on_the_same_k_points": {"sizes_of_spin_moments_μB": {"V": {"from": 1.24, "to": 1.44}}}, "list_of_orders": [{"order": "the ground state's order (spins opposed in all of the V1–V2 pairs at 2.69 Å, none of the V1–V1 pairs at 3.51 Å, all at 4.04 Å, none at 4.07 Å and none of the V2–V2 pairs at 4.26 Å)", "energy_meV_per_magnetic_atom": -63}, {"order": "spins opposed in all of the V1–V2 pairs at 2.69 Å, none of the V1–V1 pairs at 3.51 Å, all at 4.04 Å, none at 4.07 Å and all of the V2–V2 pairs at 4.26 Å", "energy_meV_per_magnetic_atom": -43}, {"order": "spins opposed in all of the V1–V2 pairs at 2.69 Å, none of the V1–V1 pairs at 3.51 Å, none at 4.04 Å, none at 4.07 Å and none of the V2–V2 pairs at 4.26 Å", "energy_meV_per_magnetic_atom": -35}, {"order": "parallel spins (0.2 μB on only half of the V)", "energy_meV_per_magnetic_atom": 0}]}, "ground_state": {"method": "r²SCAN", "program": "dft", "energy_above_hull_meV_per_atom": 120}, "notes_on_the_results": {"notes": ["By their coarse meshes of k-points, the list's energies can be several meV off.", "Spins are opposed in all of the V1–V2 pairs at 2.69 Å and in none of the V1–V1 pairs at 3.51 Å.", "This is the lowest state found from 42 collinear starts. The list's distances and energies, per V, are from rougher runs with fewer k-points, on one structure close to the final one. With the two compared states relaxed and with the full k-points, this state lies 49 meV per V below the state without moments. The list leaves out further states, from −6.1 up."]}}